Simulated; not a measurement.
{"formula": "Pb2CdO2Br2", "space_group": "C2/m", "property": "phonon spectrum", "method": {"name": "harmonic phonons by finite displacements in r²SCAN+rVV10", "program": "The DFT code for the forces and phonopy 4.13 for the interpolation, with our own scripts for the force constants and sums", "known_error": "In our tests of r²SCAN on insulators without moments, the highest optical frequency at Γ, without any longitudinal shift, was typically 1.3% from the measured one (91 crystals) and the entropy at 298 K 1.2% (62), with nine in ten within about 6 and 4%, but one soft polar mode was 30% too low."}, "notes": ["The force constants are from frozen waves at 6 distinct wavevectors, on a superlattice that is at least 7 Å across.", "The LO–TO splitting is from Born charges and ε∞ found by perturbation theory with r²SCAN.", "The optical frequencies at Γ are without the shift of the longitudinal modes.", "The sums over the modes are given whether or not the crystal survives to each temperature, and leave out anharmonicity and thermal expansion.", "An instability between the calculated wavevectors could be missed, as could a weak one to a uniform strain.", "The Debye temperature is that of a Debye spectrum with the same mean frequency, and can lie far from the usual one, which rests on the sound waves.", "The dispersion's lines are in the reciprocal axes of the conventional cell, and run from Γ up to the wave that doubles the primitive cell. A point with * is interpolated, which is least sure for the lowest branches, and can make a real mode imaginary. At ζ = 0 the longitudinal modes have their shift for that direction. On a superlattice under 10 Å across, a low mode with * can be off by half or more, as one was in our test of HfVGe. Here the interpolation may well make the lowest modes too soft.", "Wavevectors q are in the reciprocal axes of the conventional cell.", "The vibrations are calculated without spin–orbit coupling, which can shift them with such heavy atoms.", "The remaining notes are on the crystal's structure and ground state.", "The gap in r²SCAN+rVV10 is typically 20 to 30% too narrow, by our tests.", "With spin–orbit coupling a gap in r²SCAN+rVV10 is usually too narrow, so it needn't be nearer the real one than the gap without."], "caution": "Some of these results are doubtful; see the notes after them.", "structure": {"cell": {"a": 12.37, "b": 3.88, "c": 7.968, "beta": 123.25}, "sites": [["Pb", "4i", 0.1864, 0, 0.7704], ["Cd", "2a", 0, 0, 0], ["O", "4i", 0.1935, 0, 0.0651], ["Br", "4i", 0.4292, 0, 0.6914]], "relaxed_in": "r²SCAN+rVV10", "starting_structure": "a calculated one, made by putting other elements into a structure from the Materials Project or the Crystallography Open Database and relaxing it with the learned potential PET-OMat"}, "values": {"has_imaginary_modes": false, "highest_frequency_cm-1": 502, "optical_frequencies_at_gamma_cm-1": [55, 59, 65, 65, 70, 72, 88, 98, 104, 128, 131, 161, 266, 323, 348, 394, 455, 460], "highest_longitudinal_frequency_at_gamma_cm-1": 502, "frequencies_at_zone_boundary_cm-1": {"q = (0, 0, 1/2)": [15, 27, 39, 52, 58, 62, 66, 67, 72, 85, 101, 109, 136, 137, 161, 267, 323, 348, 426, 467, 481], "q = (1, 0, 0)": [31, 34, 41, 50, 66, 68, 78, 81, 85, 88, 102, 105, 107, 139, 166, 264, 327, 351, 382, 463, 491], "q = (1, 0, 1/2)": [33, 33, 40, 47, 68, 72, 78, 82, 85, 87, 101, 105, 108, 139, 166, 264, 325, 352, 397, 447, 497], "q = (1/2, 1/2, 1/2)": [46, 50, 62, 68, 69, 73, 74, 86, 97, 104, 113, 126, 127, 131, 159, 294, 300, 353, 368, 434, 465], "q = (1/2, 1/2, 0)": [46, 57, 63, 67, 70, 73, 74, 82, 96, 104, 112, 126, 128, 131, 160, 294, 298, 350, 368, 442, 463]}, "dispersion_cm-1": {"(ζ, 0, 0)": {"ζ = 0": [0, 0, 0, 55, 59, 65, 70, 72, 88, 95, 98, 104, 131, 131, 162, 266, 323, 348, 394, 455, 502], "ζ = 1/4*": [5, 12, 22, 54, 57, 65, 69, 75, 87, 95, 99, 105, 128, 132, 163, 266, 323, 348, 393, 457, 500], "ζ = 1/2*": [14, 23, 41, 53, 53, 66, 70, 79, 86, 95, 100, 106, 120, 135, 165, 265, 325, 348, 389, 461, 495], "ζ = 3/4*": [25, 31, 45, 51, 62, 66, 72, 80, 85, 93, 102, 107, 110, 138, 166, 264, 326, 350, 385, 463, 491], "ζ = 1": [31, 34, 41, 50, 66, 68, 78, 81, 85, 88, 102, 105, 107, 139, 166, 264, 327, 351, 382, 463, 491]}, "(0, ζ, 0)": {"ζ = 0": [0, 0, 0, 57, 59, 65, 65, 70, 72, 88, 104, 125, 128, 131, 161, 323, 348, 387, 394, 455, 460], "ζ = 1/4*": [24, 40, 52, 61, 62, 66, 70, 82, 93, 101, 101, 123, 126, 133, 156, 311, 319, 380, 391, 449, 450], "ζ = 1/2*": [52, 52, 58, 65, 69, 72, 76, 87, 96, 103, 112, 123, 128, 134, 159, 294, 299, 358, 361, 439, 466], "ζ = 3/4*": [30, 45, 59, 65, 69, 73, 77, 85, 101, 102, 103, 105, 124, 124, 161, 294, 307, 349, 388, 434, 483], "ζ = 1": [31, 34, 41, 50, 66, 68, 78, 81, 85, 88, 102, 105, 107, 139, 166, 264, 327, 351, 382, 463, 491]}, "(0, 0, ζ)": {"ζ = 0": [0, 0, 0, 55, 59, 65, 66, 72, 74, 88, 98, 104, 131, 147, 162, 266, 323, 348, 429, 455, 484], "ζ = 1/8*": [6, 10, 15, 54, 59, 66, 66, 72, 73, 87, 99, 105, 132, 146, 161, 266, 323, 348, 428, 457, 484], "ζ = 1/4*": [11, 19, 28, 53, 58, 65, 66, 69, 72, 86, 100, 107, 133, 143, 161, 266, 323, 348, 427, 461, 483], "ζ = 3/8*": [14, 25, 36, 52, 58, 63, 66, 68, 72, 85, 101, 108, 135, 139, 161, 267, 323, 348, 427, 465, 482], "ζ = 1/2": [15, 27, 39, 52, 58, 62, 66, 67, 72, 85, 101, 109, 136, 137, 161, 267, 323, 348, 426, 467, 481]}}, "density_of_states": {"bin_width_cm-1": 25, "percent_of_modes": [2, 9, 22, 12, 15, 7, 5, 0, 0, 0, 1, 4, 5, 1, 5, 2, 1, 4, 4, 2]}, "mean_frequency_cm-1": 170, "mean_frequency_by_element_cm-1": {"Pb": 82, "Cd": 114, "O": 365, "Br": 91}, "debye_temperature_of_the_mean_frequency_K": 326, "widest_gap_cm-1": 98, "branch_groups": [{"branches": 14, "range_cm-1": [0, 149], "kinetic_energy_percent": {"Br": 43, "Pb": 40, "Cd": 16}}, {"branches": 1, "range_cm-1": [156, 166], "kinetic_energy_percent": {"Cd": 59, "Pb": 34}}, {"branches": 6, "range_cm-1": [264, 502], "kinetic_energy_percent": {"O": 96}}], "zero_point_energy_meV_per_atom": 31.6, "vibrational_free_energy_meV_per_atom": {"50 K": 30, "100 K": 24, "200 K": -1, "298 K": -37, "600 K": -188, "1000 K": -448}, "vibrational_entropy_J_per_K_mol_atoms": {"50 K": 7.6, "100 K": 17.2, "200 K": 30.3, "298 K": 39.1, "600 K": 55.8, "1000 K": 68.3}, "isochoric_heat_capacity_J_per_K_mol_atoms": {"50 K": 11.0, "100 K": 16.5, "200 K": 21.2, "298 K": 22.9, "600 K": 24.4, "1000 K": 24.7}, "isochoric_specific_heat_at_298_K_J_per_g_K": 0.224, "mean_on_site_force_constant_N_per_m": {"Pb": 116, "Cd": 129, "O": 132, "Br": 44}, "rms_displacement_along_one_axis_at_298_K_Å": null, "rms_displacement_along_one_axis_at_0_K_Å": null, "rms_displacement_by_axis_at_298_K_Å": null}, "ground_state": {"method": "r²SCAN+rVV10", "program": "dft", "energy_above_hull_meV_per_atom": 0, "magnetic_order": "none"}, "notes_on_the_results": {"notes": ["No mode is imaginary at the wavevectors that were calculated. Between them the interpolation dips to 4i cm⁻¹ in a few modes, which is probably its own error.", "The zone's boundary is listed only where a wave doubles the cell. The softest mode there has 62% of its kinetic energy on Pb, 17% on Br and 16% on Cd, and moves the atoms mostly along a.", "The displacements are unsettled and may be far off, and the sums at 50 to 200 K are less sure than the rest, since they rest on the longest waves, which the interpolation makes too soft."]}, "run_times": {"this_property": ["r²SCAN+rVV10 single point, 17 runs (7 atoms, 128 k-points): 21 to 52 s each on 4 vCPUs (Intel Xeon), summing to 11 min.", "r²SCAN+rVV10 single point, 48 runs (14 atoms, 64 k-points): 7 to 23 s each on 16 vCPUs, summing to 9.4 min.", "r²SCAN DFPT permittivity and Born charges with their ground state (7 atoms, 108 k-points, further k-points of its own for the field's response): 11 s on 16 vCPUs (AMD EPYC).", "phonopy, phonon spectrum and thermal properties from given force constants (7 atoms): 2 s on 4 vCPUs (Intel Xeon).", "phonopy, phonon density of states from given force constants (7 atoms): 2 s on 4 vCPUs (Intel Xeon).", "phonopy, phonon dispersion from given force constants (7 atoms): 1 s on 4 vCPUs (Intel Xeon).", "Together these used 3.3 vCPU-hours."]}}